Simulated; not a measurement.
{"formula": "C15H12FN3O2", "space_group": "P-1", "property": "band gap", "method": {"name": "HSE06, without phonons or spin–orbit coupling, but for the values that name the coupling", "program": "dft", "known_error": ""}, "notes": ["Coordinates of k are in the reciprocal axes of the conventional cell."], "structure": {"cell": {"a": 6.167, "b": 7.413, "c": 14.251, "alpha": 79.94, "beta": 84.9, "gamma": 86.43}, "sites": [["C", "2i", 0.0161, 0.3028, 0.1059], ["C", "2i", 0.0376, 0.6991, 0.7977], ["C", "2i", 0.1174, 0.2331, 0.2661], ["C", "2i", 0.1211, 0.332, 0.6442], ["C", "2i", 0.2199, 0.2456, 0.0699], ["C", "2i", 0.2446, 0.1523, 0.6442], ["C", "2i", 0.2727, 0.7096, 0.1377], ["C", "2i", 0.2977, 0.9006, 0.5667], ["C", "2i", 0.3221, 0.1667, 0.2332], ["C", "2i", 0.3722, 0.1772, 0.1347], ["C", "2i", 0.4052, 0.0851, 0.7076], ["C", "2i", 0.4387, 0.3464, 0.3876], ["C", "2i", 0.453, 0.194, 0.7805], ["C", "2i", 0.4666, 0.8258, 0.6264], ["C", "2i", 0.4819, 0.0827, 0.301], ["H", "2i", 0.1079, 0.3996, 0.5704], ["H", "2i", -0.0444, 0.3088, 0.6766], ["H", "2i", 0.0772, 0.2277, 0.3421], ["H", "2i", 0.0936, 0.8647, 0.4682], ["H", "2i", 0.0958, 0.7097, 0.1454], ["H", "2i", 0.1978, 0.6478, 0.7745], ["H", "2i", 0.196, 0.4211, 0.6834], ["H", "2i", 0.2568, 0.2561, -0.0067], ["H", "2i", 0.3051, 0.6961, 0.484], ["H", "2i", 0.3288, 0.7923, 0.0699], ["H", "2i", 0.3448, 0.5707, 0.1418], ["H", "2i", 0.5334, 0.1317, 0.1084], ["O", "2i", 0.3148, 0.2636, 0.8312], ["O", "2i", 0.3334, 0.7918, 0.2153], ["N", "2i", 0.1933, 0.0612, 0.5772], ["N", "2i", 0.2324, 0.8145, 0.5002], ["N", "2i", 0.375, 0.4874, 0.4063], ["F", "2i", 0.1372, 0.6357, 0.9552]], "relaxed_in": "r²SCAN+rVV10", "starting_structure": "a measured one from the Crystallography Open Database"}, "values": {"band_gap_eV": 3.63, "gap_type": "indirect", "valence_top_at": "zone-boundary point k = (0, 0.5, 0)", "conduction_bottom_at": "Γ", "least_direct_gap_eV": 3.66, "least_direct_gap_at": "Γ", "band_gap_with_spin_orbit_eV": 3.63}, "ground_state": {"method": "r²SCAN+rVV10", "program": "dft", "energy_above_hull_meV_per_atom": 256, "band_gap_eV": 2.88, "magnetic_order": "none"}, "notes_on_the_results": {"notes": ["Spin–orbit coupling doesn't change the gap in r²SCAN on this structure, and so is taken not to change HSE06's.", "The remaining notes are on the crystal's structure and ground state.", "Its volume ends 8% smaller than in the measured structure from which it began. The calculation leaves out thermal and zero-point expansion."]}, "run_times": {"this_property": ["HSE06 single point with band energies (66 atoms, 18 k-points, bands at 7 k-points): 76 s on 32 vCPUs (Intel Xeon).", "r²SCAN single point, 2 runs (66 atoms): 11 s (18 k-points) and 29 s (60 k-points) on 16 vCPUs (Intel Xeon).", "r²SCAN single point with band energies, 2 runs (66 atoms, 18 k-points): 30 s (bands at 44 k-points) and 38 s (bands at 72 k-points) on 16 vCPUs (Intel Xeon).", "r²SCAN+SOC single point with band energies (66 atoms, 18 k-points, with a search for the band edges over many further k-points): 24 s on 16 vCPUs (AMD EPYC).", "Together these used 76 vCPU-minutes.", "Of these, the runs added for a study of the band edges with spin–orbit coupling (methods run: r²SCAN, r²SCAN+SOC) used 35 vCPU-minutes.", "A calculation may also rest on runs that weren't added for it."]}}